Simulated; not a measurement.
{"formula": "CaICl2", "space_group": "P-1", "property": "electric field gradients and quadrupole couplings", "method": {"name": "r²SCAN+rVV10", "program": "dft", "known_error": "In our tests on 74 crystals, 83 quadrupole couplings of various elements lay typically 10% from the measured ones, and within 25% four times in five, though small ones can be far off."}, "notes": ["The gradients are for atoms at rest. Vzz is the tensor's principal value of largest size. A coupling is the size of eQVzz/h, for the isotope's tabulated quadrupole moment Q (Stone, IAEA, INDC(NDS)-0833, 2021). A site's number counts its element's sites in the structure's order.", "Spin–orbit coupling is left out, which can move the gradients at and beside I. In our tests it moved some heavy elements' by next to nothing, and Bi's in Bi₂Se₃ by over half.", "The remaining notes are on the crystal's structure and ground state.", "The gap of a halide in r²SCAN+rVV10 is typically 25 to 35% too narrow, by our tests.", "With spin–orbit coupling a gap in r²SCAN+rVV10 is usually too narrow, so it needn't be nearer the real one than the gap without."], "caution": "The crystal's structure or ground state is in some doubt; see the notes after the results.", "values": {"sites": {"Ca": {"Vzz_1e21_V_per_m2": 1.48, "asymmetry": 0.04, "isotope": "43Ca", "quadrupole_coupling_size_MHz": 1.46, "highest_NQR_line_MHz": 0.313}, "I": {"Vzz_1e21_V_per_m2": 145, "asymmetry": 0.02, "isotope": "127I", "quadrupole_coupling_size_MHz": 2419, "highest_NQR_line_MHz": 726}, "Cl1": {"Vzz_1e21_V_per_m2": -1.53, "asymmetry": 0.54, "Vzz_axis": "at 73° to its shortest bond (to Ca)", "isotope": "35Cl", "quadrupole_coupling_size_MHz": 3.02, "highest_NQR_line_MHz": 1.58}, "Cl2": {"Vzz_1e21_V_per_m2": -1.92, "asymmetry": 0.35, "Vzz_axis": "at 61° to its shortest bond (to Ca)", "isotope": "35Cl", "quadrupole_coupling_size_MHz": 3.79, "highest_NQR_line_MHz": 1.93}}}, "structure": {"cell": {"a": 4.137, "b": 6.96, "c": 9.639, "alpha": 82.93, "beta": 84.15, "gamma": 90.2}, "sites": [["Ca", "2i", 0.2494, 0.2515, -0.0068], ["I", "2i", 0.1052, 0.824, 0.4776], ["Cl", "2i", 0.2163, 0.5526, 0.151], ["Cl", "2i", 0.2875, 0.9317, 0.8571]], "relaxed_in": "r²SCAN+rVV10", "starting_structure": "a calculated one from the Alexandria database"}, "ground_state": {"method": "r²SCAN+rVV10", "program": "dft", "energy_above_hull_meV_per_atom": 85, "magnetic_order": "none"}, "notes_on_the_results": {"notes": ["By Löwdin's projections, Cl1's p orbital along the axis of Vzz holds 1.86 electrons, and the two across it 1.84 each on average; Cl2's p orbital along the axis of Vzz holds 1.86 electrons, and the two across it 1.84 each on average. These counts move charge from anions to cations, so they compare only between sites with like neighbours, and to about 0.03 electron. In our tests an imbalance of under 0.2 electron followed the gradient poorly.", "The remaining notes are on the crystal's structure and ground state.", "Started from a learned potential's guess instead, DFT relaxes the crystal into another form, with space group P-1 and 32.74 Å³ per atom, which is 6 meV per atom lower, and which the energy above the hull doesn't count."]}, "run_times": {"this_property": ["r²SCAN+rVV10 single point with electric field gradients (8 atoms, 144 k-points): 12 s on 16 vCPUs (Intel Xeon).", "r²SCAN+rVV10 single point (8 atoms, 144 k-points): 16 s on 16 vCPUs (Intel Xeon).", "Together these used 7.5 vCPU-minutes."]}}